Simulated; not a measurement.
{"formula": "C2H7ClN4S", "space_group": "P2_1/c", "property": "relaxed structure and formation energy", "method": {"name": "r²SCAN+rVV10", "program": "dft", "known_error": "On molecular and organic crystals with hydrogen in our tests, none with a Hubbard U, it put 14 formation energies 0.1 eV per atom below their measured enthalpies, and made volumes 5% too small, on average. Its competing phases and elements may have used any of our builds. Put on one zero, their energies agreed within 0.13 meV per atom in nine of ten, but about one magnetic run in fifty ended in another state."}, "notes": ["The hull is built from a list of measured and predicted phases of these elements, in the same method. Most of those were relaxed by a learned potential and then loosely by DFT, which in a few left the potential's cell as it was.", "The formation energy leaves out zero-point energy, which matters with so much hydrogen, and in our tests those of compounds rich in N–H bonds lay 0.06 to 0.19 eV per atom below their measured enthalpies.", "The cohesive energy is relative to free atoms, and not to free molecules.", "An organic compound can lie far above the hull and still keep, since its bonds change only over high barriers.", "The groups are judged by their atoms' distances, and leave out bonds to metals.", "A label such as C1 counts that element's sites, in the structure's order.", "The formation energy is relative to graphite, H₂ molecules, N₂ molecules, orthorhombic S₈ and Cl₂ molecules.", "Our list of phases has no other structure of this formula, so none was compared.", "In a crystal of molecules, the gap in r²SCAN+rVV10 was typically 35 to 45% narrower than by G₀W₀ in our tests."], "structure": {"cell": {"a": 6.499, "b": 6.49, "c": 14.72, "beta": 90.63}, "sites": [["C", "4e", 0.0088, 0.239, 0.0339], ["C", "4e", 0.245, 0.2093, 0.1676], ["H", "4e", 0.1254, 0.7358, 0.0901], ["H", "4e", 0.1408, 0.1972, 0.4119], ["H", "4e", 0.1503, 0.6355, 0.3592], ["H", "4e", 0.2934, 0.6757, 0.4617], ["H", "4e", 0.3113, 0.198, 0.5371], ["H", "4e", 0.4677, 0.2224, 0.7596], ["H", "4e", 0.4821, 0.084, 0.6579], ["N", "4e", 0.007, 0.2161, 0.4461], ["N", "4e", 0.162, 0.6897, 0.424], ["N", "4e", 0.1934, 0.2451, 0.5781], ["N", "4e", 0.4212, 0.2034, 0.6939], ["S", "4e", 0.1104, 0.0503, 0.234], ["Cl", "4e", 0.4931, 0.736, 0.085]], "relaxed_in": "r²SCAN+rVV10", "before_relaxation": {"source": "a measured one from the Crystallography Open Database", "space_group": "P2_1/c", "cell": {"a": 6.517, "b": 6.807, "c": 14.777, "beta": 90.36}, "sites": [["C", "4e", 0.0145, 0.2404, 0.0336], ["C", "4e", 0.2419, 0.2129, 0.169], ["H", "4e", 0.084, 0.731, 0.0815], ["H", "4e", 0.131, 0.196, 0.4219], ["H", "4e", 0.15, 0.647, 0.376], ["H", "4e", 0.268, 0.69, 0.4549], ["H", "4e", 0.281, 0.198, 0.5511], ["H", "4e", 0.447, 0.223, 0.7514], ["H", "4e", 0.468, 0.107, 0.6665], ["N", "4e", 0.0176, 0.2133, 0.4472], ["N", "4e", 0.1546, 0.6858, 0.4276], ["N", "4e", 0.1936, 0.2403, 0.58], ["N", "4e", 0.4112, 0.1998, 0.6972], ["S", "4e", 0.108, 0.0569, 0.232], ["Cl", "4e", 0.4851, 0.7213, 0.0854]]}}, "values": {"formation_energy_eV_per_atom": -0.347, "energy_above_hull_meV_per_atom": 52, "cohesive_energy_eV_per_atom": 4.04, "band_gap_eV": 3.14, "gap_is_direct": true, "least_direct_gap_eV": 3.14, "density_g_per_cm3": 1.65, "volume_Å3_per_atom": 10.35, "magnetic_order": "none", "covalent_groups_of_non_metals_per_formula_unit": {"C2H7N4S": 1}, "dimensions_of_bonding": 0, "is_polar": false, "nearest_neighbours_Å": {"H–N": 1.02, "C–N": 1.32, "C–S": 1.67, "H–Cl": 2.23}, "neighbours": {"C1": "3 N (2 at 1.32 and 1 at 1.36 Å)", "C2": "2 N at 1.33 and 1.39 Å (113° apart) and 1 S at 1.67 Å", "H1, H2, H4, H6 and H7": "1 N at 1.02 Å, facing 1 Cl at 2.29 to 2.39 Å (N–H···Cl 146 to 169°)", "H3": "1 N at 1.02 Å, facing 1 S at 2.24 Å (N–H···S 135°)", "H5": "1 N at 1.03 Å, facing 1 Cl at 2.23 Å (N–H···Cl 151°)", "N1, N2 and N4": "2 H at 1.02 Å (118 to 122° apart) and 1 C at 1.32 to 1.33 Å", "N3": "1 H at 1.03 Å and 2 C at 1.36 and 1.39 Å (C–N–C 130°)", "S": "1 C at 1.67 Å", "Cl": "4 H at 2.23 to 2.34 Å"}, "lowest_mixture_of_other_formulas": [{"formula": "NH4Cl", "space_group": "P-43m", "share_of_atoms": 0.4, "formation_energy_eV_per_atom": -0.706, "structure_is_from": "the Materials Project"}, {"formula": "C3H6N6", "space_group": "P2_1/c", "share_of_atoms": 0.233, "formation_energy_eV_per_atom": -0.23}, {"formula": "(NH4)2S5", "space_group": "P2_1/c", "share_of_atoms": 0.2, "formation_energy_eV_per_atom": -0.3, "structure_is_from": "the Materials Project"}, {"formula": "C", "share_of_atoms": 0.087}, {"formula": "N2", "space_group": "P4_2/mnm", "share_of_atoms": 0.08, "formation_energy_eV_per_atom": -0.047, "structure_is_from": "the Materials Project"}], "energy_above_that_mixture_meV_per_atom": 52}, "measured": ["Measured at 295 K: a = 6.517 Å, b = 6.807 Å, c = 14.777 Å and β = 90.36° (Perpétuo and Janczak, Acta Crystallographica C, 2008; COD 2016606). The relaxed volume is 5.3% smaller. In the measured cell, the relaxed fractional coordinates put every atom but H within 0.12 Å of its measured place, and every H within 0.30 Å. A measured place of H is often rough, above all where it was found with X-rays, which hardly see H and put it too near the atom that it is bonded to.", "Measured: volume 10.93 Å³/atom (295 K, diffraction)."], "notes_on_the_results": {"notes": ["DFT reaches this structure both by itself and after a learned potential has taken the relaxation's first steps. No distortion of lower symmetry was looked for, except any that an order of spins or orbitals brings, so the crystal may be unstable against one.", "Its volume ends 5% smaller than in the measured structure from which it began. The calculation leaves out thermal and zero-point expansion.", "Through its 3 N, C1 shares a corner with 1 C (C–N–C 130°). Through its 2 N and 1 S, C2 shares a corner with 1 C (C–N–C 130°). That count leaves out Cl.", "The strongest bonds, judged by their lengths, form separate C₂H₇N₄S groups and single Cl atoms, and the shortest contact between those is H–Cl at 2.23 Å. Between atoms other than H it is C–N at 3.11 Å.", "The relaxed crystal is itself among the listed phases, one from the Materials Project, and the Materials Project or the COD lists a sample in its space group.", "No moments survive from a start with parallel spins.", "The band gap is direct, at Γ."]}, "run_times": {"relaxation_and_ground_state": ["The learned potential PET-MAD, first guess at the structure, which DFT may not use (60 atoms): 25 s on 4 vCPUs (Intel Xeon).", "r²SCAN+rVV10 single point, 2 runs (60 atoms, 18 k-points, spin-polarised): 11 to 14 s each on 16 vCPUs (AMD EPYC).", "r²SCAN+rVV10 relaxation, 4 runs (60 atoms): from 12 s (12 k-points, 4 steps) to 25 s (18 k-points, 10 steps) on 16 vCPUs, summing to 76 s.", "r²SCAN+rVV10 single point with band energies, 2 runs (60 atoms, 18 k-points): 10 s (bands at 11 k-points) and 20 s (bands at 57 k-points) on 16 vCPUs.", "Together these used 37 vCPU-minutes."]}}